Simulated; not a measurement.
{"formula": "Hf3Pd3Al2", "space_group": "P6_3/mcm", "property": "relaxed structure and formation energy", "method": {"name": "r²SCAN", "program": "dft", "known_error": "On alloys and other crystals with few anions or none in our tests, it missed measured formation enthalpies by 0.05 eV per atom and volumes by 1.5% on average. Its competing phases and elements may have used any of our builds. Put on one zero, their energies agreed within 0.13 meV per atom in nine of ten, but about one magnetic run in fifty ended in another state."}, "notes": ["A learned potential took the relaxation's first steps, and DFT finished it. No distortion of lower symmetry was looked for, except any that an order of spins or orbitals brings, so the crystal may be unstable against one.", "The values with spin–orbit coupling rest on a further run, with no atom moved. All the others leave it out.", "The hull is built from a list of measured and predicted phases of these elements, in the same method. Most of those were relaxed by a learned potential and then loosely by DFT, which in a few left the potential's cell as it was.", "In our tests the cohesive energies of 22 transition metals missed by 0.4 eV per atom on average, and a compound carries its elements' errors in proportion.", "The states at the Fermi level are averaged over about 0.1 eV.", "The formation energy is relative to hcp Hf, fcc Pd (ferromagnetic in r²SCAN, unlike the real metal; the moments lower that metal by about 10 meV per Pd atom) and fcc Al.", "Our list of phases has no other structure of this formula, so none was compared."], "structure": {"cell": {"a": 7.85, "c": 5.222}, "sites": [["Hf", "6g", 0.2492, 0, 0.25], ["Pd", "6g", 0.5969, 0, 0.25], ["Al", "4d", "1/3", "2/3", 0]], "relaxed_in": "r²SCAN", "before_relaxation": {"source": "a calculated one from the Alexandria database", "space_group": "P6_3/mcm", "cell": {"a": 7.883, "c": 5.253}, "sites": [["Hf", "6g", 0.2481, 0, 0.25], ["Pd", "6g", 0.5973, 0, 0.25], ["Al", "4d", "1/3", "2/3", 0]]}}, "values": {"formation_energy_eV_per_atom": -0.743, "energy_above_hull_meV_per_atom": 5, "cohesive_energy_eV_per_atom": 5.56, "band_gap_eV": 0.0, "states_at_fermi_level_per_eV_per_atom": 0.5, "unenhanced_sommerfeld_coefficient_mJ_per_K2_per_mol_of_atoms": 1.18, "density_g_per_cm3": 10.83, "volume_Å3_per_atom": 17.42, "magnetic_order": "none", "formation_energy_with_spin_orbit_eV_per_atom": -0.743, "band_gap_with_spin_orbit_eV": 0.0, "states_at_fermi_level_with_spin_orbit_per_eV_per_atom": 0.51, "dimensions_of_bonding": 3, "is_polar": false, "nearest_neighbours_Å": {"Al–Al": 2.61, "Pd–Al": 2.72, "Hf–Pd": 2.73}, "neighbours": {"Hf": "5 Pd (1 at 2.73, 2 at 2.77 and 2 at 2.88 Å), 6 Hf (4 at 3.26 and 2 at 3.39 Å) and 4 Al at 3.27 Å", "Pd": "4 Al at 2.72 Å, 5 Hf (1 at 2.73, 2 at 2.77 and 2 at 2.88 Å) and 2 Pd at 3.02 Å", "Al": "2 Al at 2.61 Å, 6 Pd at 2.72 Å and 6 Hf at 3.27 Å"}, "lowest_mixture_of_other_formulas": [{"formula": "HfPdAl", "space_group": "P-62c", "share_of_atoms": 0.75, "formation_energy_eV_per_atom": -0.77, "structure_is_by_analogy": true}, {"formula": "HfPd", "space_group": "Cmcm", "share_of_atoms": 0.25, "formation_energy_eV_per_atom": -0.684, "structure_is_from": "the Materials Project"}], "energy_above_that_mixture_meV_per_atom": 5}, "notes_on_the_results": {"notes": ["The relaxed crystal is itself among the listed phases, one from Alexandria.", "No lower state came from starting with parallel or opposed spins."]}, "run_times": {"relaxation_and_ground_state": ["The learned potential PET-MAD, first guess at the structure, which DFT may not use (16 atoms): 12 s on 4 vCPUs (AMD EPYC).", "r²SCAN single point, 12 runs: from 16 s (16 atoms, 200 k-points, light settings) to 2.6 min (32 atoms, 126 k-points, spin-polarised, light settings) on 4 vCPUs, summing to 11 min.", "r²SCAN single point (16 atoms, 175 k-points, spin-polarised, light settings): 8 s on 16 vCPUs (Intel Xeon 6975P-C).", "r²SCAN relaxation (16 atoms, 175 k-points, 5 steps): 28 s on 4 vCPUs (Intel Xeon 6975P-C).", "r²SCAN single point with band energies (16 atoms, 200 k-points, bands at 104 k-points): 2.9 min on 4 vCPUs (AMD EPYC 7R43).", "r²SCAN single point with density of states (16 atoms, 96 k-points, 768-point k-mesh for the density of states): 38 s on 4 vCPUs (Intel Xeon Platinum 8488C).", "r²SCAN+SOC single point with density of states (16 atoms, 96 k-points, 768-point k-mesh for the density of states): 6 s on one H100 GPU.", "Together these used 63 vCPU-minutes and 6 s of an H100."]}}